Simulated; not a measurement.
{"formula": "Nb3Sb2Te5", "space_group": "I-43m", "property": "self-trapping of a carrier as a small polaron", "of": {"carrier": "electron"}, "method": {"name": "r²SCAN supercell at one k-point, searched from several distortions in PBEsol, with the carrier's self-interaction avoided by taking its energy from an orbital of the distorted, neutral cell and its forces from a run with a twentieth of it", "program": "VASP 6.6.1, with our DFT code for the permittivities", "known_error": "In 34 cases in oxides and halides, of which only three were free holes, it agreed with measurement on whether a carrier traps itself."}, "notes": ["A starting distortion around a single atom was calculated for Nb and Sb, and for no other element.", "The values leave out spin–orbit coupling."], "caution": "The crystal's structure or ground state is in some doubt; see the notes after the results.", "values": {"trapping_energy_eV": 0.0}, "structure": {"cell": {"a": 9.892}, "sites": [["Nb", "12e", 0.3429, 0, 0], ["Sb", "8c", 0.1659, 0.1659, 0.1659], ["Te", "8c", 0.3368, 0.3368, 0.3368], ["Te", "12d", 0.25, 0.5, 0]], "relaxed_in": "r²SCAN", "starting_structure": "a calculated one from the Materials Project"}, "ground_state": {"method": "r²SCAN", "program": "our DFT code", "energy_above_hull_meV_per_atom": 6, "magnetic_order": "none"}, "notes_on_the_results": {"notes": ["The supercell has 60 atoms, and its images lie 9.9 Å apart. In that cell, at one mean-value k-point, away from Γ, VASP relaxed five starting distortions with PBEsol, in which none bound the electron, and then the likeliest of them with r²SCAN. In r²SCAN, at that k-point, the undistorted cell's lowest empty orbital is 76% on Nb, 16% on Te and 8% on Sb, counting only what lies within spheres about the atoms, which would miss much of it if it is s-like.", "No self-trapped electron was found. From the likeliest starting structure it spread too far to count as localised in both functionals, even when the forces that it exerts on the atoms were artificially increased. So the trapping energy is given as 0. A large polaron, wider than the cell, isn't ruled out.", "The remaining notes are on the crystal's structure and ground state.", "Without spin–orbit coupling, a narrow gap in r²SCAN of a compound of Sb, Te, Hg or Tl can be too wide as well as too narrow."]}, "run_times": {"this_property": ["Our DFT code, r²SCAN DFPT Γ-point phonons, permittivity and Born charges with their ground state (20 atoms, 4×4×4 k-mesh, further k-points of its own for the field's response): 3.5 min on 16 vCPUs (AMD EPYC)."]}}